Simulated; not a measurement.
{"formula": "Ba2WO5", "space_group": "Pnma", "property": "Seebeck coefficient against doping and temperature", "of": {"carriers": "electrons"}, "method": {"name": "Boltzmann equation at a constant relaxation time, on HSE06's bands with spin–orbit coupling, as our own script fitted them to its levels and r²SCAN's", "program": "The DFT code and BoltzTraP2 26.3.1", "known_error": "In our only tests with gaps over 1 eV in r²SCAN, on three oxides and TiCoSb, whose gaps reach 2.2 eV, it fell short of all 14 measured coefficients, typically by a third. Our checks add no k-points between the lines that a note describes, so a value can occasionally be off by several times what they show, above all where many bands cross near an edge, as in a supercell."}, "notes": ["Each mass is that of one parabolic band with as many electrons and the same conductivity or Seebeck coefficient.", "While one sign of carrier conducts, the coefficient depends on how the relaxation time changes with energy, and not on its length. The second set of values has scattering in proportion to the density of states, which in doped crystals missed measurements by more, nearly always falling short, and sometimes had the wrong sign.", "The highest power factor is sought among the dopings of 10¹⁷ to 10²¹ per cm³ that give the coefficient the carriers' own sign, and leave the Fermi level within 0.5 eV of the gap.", "Doping only moves the Fermi level in the static crystal's bands, which is crude at 10²¹ per cm³. Phonon drag and polarons are left out, and whether the crystal can be so doped or so heated isn't calculated.", "The remaining notes are on the crystal's structure and ground state.", "In a wide-gap oxide of Ti, V, Nb, Ta, Mo or W, the gap in r²SCAN is typically 0 to 15% below the measured edge of absorption, by our tests."], "caution": "Some of these results are doubtful; see the notes after them.", "values": {"net_doping_per_cm3": [1e+18, 1e+19, 1e+20, 1e+21], "seebeck_coefficient_microvolt_per_K": {"300 K": [-667, -469, -271, -77], "600 K": [-714, -516, -317, -113], "900 K": [-735, -537, -338, -132]}, "seebeck_coefficient_with_scattering_by_density_of_states_microvolt_per_K": {"300 K": [-664, -466, -271, -96], "600 K": [-732, -534, -335, -136], "900 K": [-753, -554, -356, -148]}, "seebeck_coefficient_by_axis_microvolt_per_K": {"a": {"300 K": [-620, -421, -221, -7], "600 K": [-653, -455, -254, -36], "900 K": [-684, -485, -286, -92]}, "b": {"300 K": [-671, -472, -274, -80], "600 K": [-718, -519, -320, -116], "900 K": [-738, -539, -340, -133]}, "c": {"300 K": [-645, -447, -248, null], "600 K": [null, null, null, null], "900 K": [null, null, null, null]}}, "conductivity_over_relaxation_time_1e18_per_ohm_m_s": {"300 K": [0.018, 0.18, 1.8, 17], "600 K": [0.017, 0.17, 1.7, 15], "900 K": [0.015, 0.15, 1.5, 14]}, "conductivity_over_relaxation_time_by_axis_1e18_per_ohm_m_s": {"a": {"300 K": [0.0036, 0.035, 0.33, 1.6], "600 K": [0.0021, 0.021, 0.2, 1.1], "900 K": [0.0015, 0.015, 0.14, 0.91]}, "b": {"300 K": [0.05, 0.5, 5.0, 47], "600 K": [0.047, 0.47, 4.7, 45], "900 K": [0.044, 0.44, 4.4, 41]}, "c": {"300 K": [0.0013, 0.013, 0.13, null], "600 K": [null, null, null, null], "900 K": [null, null, null, null]}}, "fermi_level_above_the_conduction_band_bottom_eV": {"300 K": [-0.14, -0.08, -0.02, 0.08], "600 K": [-0.33, -0.21, -0.09, 0.07], "900 K": [-0.53, -0.35, -0.17, 0.06]}, "conductivity_mass_in_electron_masses": {"300 K": [1.5, 1.5, 1.6, 1.7], "600 K": [1.7, 1.7, 1.7, 1.8], "900 K": [1.8, 1.8, 1.8, 2.0]}, "seebeck_mass_in_electron_masses": {"300 K": [3.8, 3.8, 3.7, 2.7], "600 K": [2.8, 2.8, 2.7, 2.1], "900 K": [2.2, 2.2, 2.1, 1.7]}, "highest_power_factor_over_relaxation_time_1e10_W_per_m_K2_s": {"300 K": 17, "600 K": 25, "900 K": 28}, "doping_at_that_power_factor_per_cm3": {"300 K": 3e+20, "600 K": 4e+20, "900 K": 5e+20}, "seebeck_coefficient_at_that_power_factor_microvolt_per_K": {"300 K": -176, "600 K": -186, "900 K": -188}, "gap_of_these_bands_eV": 4.25}, "structure": {"cell": {"a": 7.422, "b": 5.736, "c": 11.533}, "sites": [["Ba", "4c", 0.0218, 0.25, 0.2144], ["Ba", "4c", 0.3229, 0.25, 0.9157], ["W", "4c", 0.322, 0.25, 0.5657], ["O", "4a", 0, 0, 0], ["O", "4c", 0.225, 0.25, 0.4092], ["O", "4c", 0.4734, 0.25, 0.6947], ["O", "8d", 0.1768, 0.0104, 0.6143]], "relaxed_in": "r²SCAN", "starting_structure": "a calculated one from the Materials Project"}, "ground_state": {"method": "r²SCAN", "program": "dft", "energy_above_hull_meV_per_atom": 0, "magnetic_order": "none"}, "notes_on_the_results": {"notes": ["The bands are r²SCAN's, corrected by a fit to HSE06's own levels at 35 k-points. Near the edges the fit misses a point that is left out of it by about 3 meV, on average.", "The bands have a gap of 4.25 eV, against a gap of 3.23 eV in r²SCAN with spin–orbit coupling.", "Within 0.3 eV of their bottom, the conduction bands have minima at the zone-boundary point k = (0.5, 0, 0.5) (one valley, shared by 2 bands). Here k is in the reciprocal axes of the conventional cell. Valleys with a barrier of under 15 meV between them count as one. Where two bands cross, the interpolation can make the crossing look like a valley.", "The sums count the calculated bands' states within 1.2 eV of the band edges, with BoltzTraP2's limit on the Fermi function's argument (fd._FD_XMAX) set to 60. For the second set, our script finds the mean squared velocity at each energy in bins of 0.005 meV, on up to eight randomly shifted k-meshes.", "BoltzTraP2 interpolated the bands from 657 k-points that symmetry leaves distinct, and misses further points near the edges by about 1 meV. The crystal's lattice planes lie up to 11.5 Å apart, so each k-point near a band edge was put on a line of 16 across the zone, at right angles to those planes. As a check, the sums were repeated with lines of half as many, and with a Fourier series that is smoother from one line to the next, each time with other random shifts. That changes the given tables of Seebeck coefficients and conductivities by 2% or less, with a coefficient's size taken as at least 86 μV/K and at most 500. The values along an axis are null wherever it conducts under 2% as well as the best, since the fit's errors of a few meV can exceed the bands' own dispersion along it.", "The values without an axis are for grains of all orientations side by side. It can conduct under 5% as well along a and along c as it does at best, so the coefficient there is of little use."]}, "run_times": {"this_property": ["r²SCAN+SOC single point with band energies, 17 runs (32 atoms, 16 k-points): from 27 s (bands at 8 k-points) to 3.9 min (bands at 55 k-points) on 16 vCPUs, summing to 30 min.", "Gaussian-process model of a hybrid's correction to the bands, 3 runs: 2 to 3 s each on 4 vCPUs (Intel Xeon), summing to 7 s.", "HSE06+SOC single point with band energies, 5 runs (32 atoms, 8 k-points, bands at 6 k-points, light settings): 2.2 to 2.5 min each on 32 vCPUs (AMD EPYC), summing to 12 min.", "BoltzTraP2, band interpolation and Boltzmann transport, 3 runs (32 atoms, 30 bands): from 22 s to 33 s (both of those: 657 irreducible k-points) on 4 vCPUs (AMD EPYC), summing to 82 s.", "BoltzTraP2, band interpolation and search for valleys (32 atoms, 30 bands, 224 irreducible k-points): 3 s on 4 vCPUs (AMD EPYC).", "Together these used 14 vCPU-hours."]}}